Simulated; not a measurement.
{"formula": "Rb2WO4", "space_group": "C2/m", "property": "point defect", "of": {"defect": "interstitial O"}, "method": {"name": "HSE06 supercell at one k-point, with the atoms held where r²SCAN left them after a search in PBEsol, and corrected for its size", "program": "VASP 6.6.1, with our DFT code for the band gap and the permittivities, and pydefect 0.10.1 for the correction"}, "notes": ["Charges from +4 to −2 were calculated, in a supercell of 56 atoms whose images lie 10.1 Å apart. There, at one mean-value k-point, away from Γ, VASP relaxed 25 defect structures with PBEsol, and then, with r²SCAN, the best at each charge that the defect held. A relaxation stops, often at its first step in the second functional, once it is predicted to gain under 4 meV more in the first or 8 meV in the second, and that gain is counted. One that runs out of steps may have up to 50 meV left. The size correction (after Kumagai and Oba) uses a static permittivity of 5.0 to 8.0 by axis.", "Each charge's spin was chosen at a k-point that splits degenerate levels, and in PBEsol unless another came close there, so a higher one may be the true one. Only its likeliest places were calculated, so a lower one may have been missed. Only the nearest neighbours are listed, so longer bonds may be left out.", "The remaining notes are on the crystal's structure and ground state.", "In a wide-gap oxide of Ti, V, Nb, Ta, Mo or W, the gap in r²SCAN is typically 0 to 15% below the measured edge of absorption, by our tests."], "caution": "Some of these results are doubtful; see the notes after them.", "values": {"host_band_gap_eV": 6.17, "stable_charges": null, "transition_levels": [{"charges": "+3/+1", "above_valence_band_eV": null, "below_conduction_band_eV": null}, {"charges": "+1/0", "above_valence_band_eV": 0.34, "below_conduction_band_eV": 5.84}, {"charges": "0/-1", "above_valence_band_eV": 3.57, "below_conduction_band_eV": 2.6}, {"charges": "-1/-2", "above_valence_band_eV": 4.88, "below_conduction_band_eV": 1.3}]}, "structure": {"cell": {"a": 12.874, "b": 6.27, "c": 7.874, "beta": 115.82}, "sites": [["Rb", "4i", 0.0104, 0, 0.2368], ["Rb", "4i", 0.3444, 0, 0.2553], ["W", "4i", 0.3257, 0, 0.7774], ["O", "4i", 0.1746, 0, 0.6258], ["O", "4i", 0.4097, 0, 0.6472], ["O", "8j", 0.1421, 0.2681, 0.0782]], "relaxed_in": "r²SCAN", "starting_structure": "a measured one from the Crystallography Open Database"}, "ground_state": {"method": "r²SCAN", "program": "our DFT code", "energy_above_hull_meV_per_atom": 0, "magnetic_order": "none"}, "notes_on_the_results": {"notes": ["VASP then ran HSE06 on five of the defect's structures and on the perfect cell, with the atoms held. Those are the states that were stable in r²SCAN or might become so, and the hybrid hasn't tested any other charge. The valence-band top is the perfect cell's highest level, moved by r²SCAN's step from its k-point to the true top, and the gap of 6.2 eV is HSE06's by our DFT code. These values leave out spin–orbit coupling, which hardly changes the ground state's gap.", "As the Fermi level rises through the gap, the defect's charge seems to go from +3 to +1, then 0, then −1, then −2. (+3/+1) isn't settled: at a charge of +2, a further electron may well be held like the one before it, but this method can't show by how much. Whatever that state's energy, the charges +3 and +1 cross 0.14 eV above the valence-band top and 6.03 eV below the conduction-band bottom. The charge of +1 may not be stable at all, since the state at a charge of +2 may lie lower. (+1/0) lies 0.34 eV above the valence-band top and 5.84 eV below the conduction-band bottom. (0/−1) lies 3.57 eV above the valence-band top and 2.60 eV below the conduction-band bottom. (−1/−2) lies 4.88 eV above the valence-band top and 1.30 eV below the conduction-band bottom.", "Counting from the valence-band top, the study from r²SCAN's energies, in the same gap, has (+1/0) at 0.66 eV; (0/−1) at 3.32 eV; (−1/−2) at 4.89 eV.", "At a charge of −2, it has 2 W at 2.00 to 2.03 Å. At a charge of −1, with one unpaired electron and 90% of the atoms' spin on two O, it has 1 W at 1.96 Å, 1 O at 2.19 Å and 1 Rb at 2.82 Å. At a charge of 0, it has 1 O at 1.53 Å. At a charge of +1, with one unpaired electron and 74% of the atoms' spin on two O, it has 1 O at 1.45 Å. At a charge of +3, with one unpaired electron and 95% of the atoms' spin on three O, it has 2 O at 1.39 Å, and 6 O atoms have moved 1.3 to 1.6 Å off their sites.", "At a charge of +1, HSE06 leaves a force of 2.8 eV/Å, net of any in the perfect cell, on an atom, so that state might gain up to some tenths of an eV by relaxing.", "In the study in r²SCAN, the last hole at a charge of +1 is bound hardly more deeply, if at all, than one that traps itself in the perfect crystal, which gains 0.66 eV with its self-interaction avoided. So it may belong or pass to the host, and that charge may not be stable. In such a compound of W, HSE06's gap may be too wide as well as too narrow, and the levels' depths err with it."], "on_the_method": {"known_error": "This sort of defect wasn't checked systematically, but donors' levels deeper than 0.1 eV were 0.3 eV from measured ones on average, and anion vacancies' 0.5 eV."}}, "run_times": {"this_property": ["Our DFT code, r²SCAN single point (14 atoms, 36 k-points): 11 s on 4 vCPUs (Intel Xeon Platinum 8259CL).", "Our DFT code, HSE06 single point with band energies (14 atoms, 3×3×3 k-mesh, bands at 3 k-points): 88 s on 16 vCPUs (Intel Xeon).", "Our DFT code, r²SCAN single point with band energies (14 atoms, 75 k-points, bands at 4 k-points): 16 s on 4 vCPUs (Intel Xeon 6975P-C).", "Our DFT code, r²SCAN DFPT Γ-point phonons, permittivity and Born charges with their ground state (14 atoms, 36 k-points, further k-points of its own for the field's response): 51 s on 4 vCPUs (Intel Xeon 6975P-C).", "pydefect, finite-size charge corrections, 28 runs: 1 to 4 s each on 4 vCPUs, summing to 58 s.", "Its runs, timed or not, include those on the perfect crystal, and the semilocal search for the defect's structures."]}}